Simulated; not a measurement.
{"formula": "IrP3O9", "space_group": "Cc", "property": "band gap under pressure", "method": {"name": "r²SCAN, from cells of slightly less and more volume with the shape and atoms relaxed, at 0 K", "program": "dft", "known_error": "In our tests of r²SCAN on nine mostly stiff crystals without moments, the gap's dE/d ln V was on average 1.0 eV from the measured one and its dE/dP 7 meV per GPa, though a soft crystal's error per GPa can be many times that."}, "notes": ["The slopes leave out spin–orbit coupling, which can change them.", "The remaining notes are on the crystal's structure and ground state.", "A real form can lie above another if it is made at high pressure or temperature. DFT can also misrank two forms, as r²SCAN puts rutile above anatase, and hcp Co above bcc.", "In our tests on compounds of Rh, Ir, Pd, Pt or Au with oxygen or a halogen, the gap in r²SCAN was typically 30 to 50% narrower than HSE06's, which may itself be too wide.", "With spin–orbit coupling a gap in r²SCAN is usually too narrow, so it needn't be nearer the real one than the gap without."], "caution": "The crystal's structure or ground state is in some doubt; see the notes after the results.", "structure": {"cell": {"a": 13.118, "b": 19.257, "c": 9.378, "beta": 127.23}, "sites": [["Ir", "4a", 0, 0.0798, 0], ["Ir", "4a", 0.0027, 0.4114, 0.0041], ["Ir", "4a", 0.4793, 0.2561, 0.9684], ["P", "4a", 0.1243, 0.1961, 0.3012], ["P", "4a", 0.1276, 0.1356, 0.8074], ["P", "4a", 0.1447, 0.4746, 0.8384], ["P", "4a", 0.2237, 0.355, 0.7112], ["P", "4a", 0.2506, 0.3131, 0.2552], ["P", "4a", 0.2657, 0.0193, 0.7734], ["P", "4a", 0.3483, 0.1378, 0.6562], ["P", "4a", 0.3518, 0.1965, 0.1561], ["P", "4a", 0.3669, 0.4679, 0.6846], ["O", "4a", 0.0071, 0.2078, 0.2904], ["O", "4a", 0.0198, 0.1123, 0.8094], ["O", "4a", 0.0409, 0.4688, 0.8589], ["O", "4a", 0.0926, 0.1662, 0.6373], ["O", "4a", 0.0984, 0.1675, 0.1338], ["O", "4a", 0.1279, 0.3101, 0.5573], ["O", "4a", 0.1362, 0.3359, 0.0741], ["O", "4a", 0.1359, 0.4659, 0.2299], ["O", "4a", 0.1513, 0.4036, 0.7593], ["O", "4a", 0.1588, 0.0185, 0.1129], ["O", "4a", 0.2102, 0.2634, 0.3509], ["O", "4a", 0.2169, 0.145, 0.4622], ["O", "4a", 0.2214, 0.0731, 0.8543], ["O", "4a", 0.2175, 0.189, 0.9654], ["O", "4a", 0.2712, 0.4047, 0.6256], ["O", "4a", 0.2809, 0.4769, 0.0297], ["O", "4a", 0.3322, 0.0625, 0.7061], ["O", "4a", 0.3349, 0.2673, 0.2244], ["O", "4a", 0.333, 0.3238, 0.8841], ["O", "4a", 0.3361, 0.3656, 0.3932], ["O", "4a", 0.3518, 0.1876, 0.7809], ["O", "4a", 0.366, 0.1384, 0.272], ["O", "4a", 0.3678, 0.0184, 0.4405], ["O", "4a", 0.3987, 0.4937, 0.8577], ["O", "4a", 0.4592, 0.1411, 0.6497], ["O", "4a", 0.4586, 0.2079, 0.1436], ["O", "4a", 0.4804, 0.4495, 0.6909]], "relaxed_in": "r²SCAN", "starting_structure": "a calculated one from the Materials Project"}, "values": {"gap_slope_with_pressure_meV_per_GPa": 37.5, "gap_slope_with_log_volume_eV": -2.41, "least_direct_gap_slope_with_log_volume_eV": -2.41, "hydrostatic_bulk_modulus_GPa": 64.2}, "ground_state": {"method": "r²SCAN", "program": "dft", "energy_above_hull_meV_per_atom": 7, "band_gap_eV": 2.79, "band_gap_with_spin_orbit_eV": 2.62, "magnetic_order": "none"}, "notes_on_the_results": {"notes": ["With 2% less and more volume (steps of 0.02 in ln V), and the shape and atoms relaxed, the pressure changes by +1.32 and −1.25 GPa, which is a bulk modulus of 64.2 GPa. Each 1% of volume changes a by 0.30%, b by 0.21% and c by 0.39%, and the angles too.", "The r²SCAN gap changes by +47 meV when squeezed and by −49 meV when stretched, so dE/d ln V is −2.41 eV and dE/dP is 37.5 meV per GPa.", "The gap stays direct, so the least direct gap has nearly the same slope.", "The remaining notes are on the crystal's structure and ground state.", "The crystal lies 7 meV per atom above another structure of this formula, one from the Materials Project in space group P-1.", "The ground state's band edges weren't searched for again with spin–orbit coupling, so its gap with that may be too wide."]}, "run_times": {"this_property": ["r²SCAN relaxation in a fixed cell, 7 runs (78 atoms, 45 k-points): from 68 s (3 steps) to 3.9 min (6 steps) on 16 vCPUs, summing to 21 min.", "r²SCAN single point with band energies, 3 runs (78 atoms, 12 k-points): from 80 s (bands at 45 k-points) to 2.2 min (bands at 46 k-points) on 16 vCPUs, summing to 5.2 min.", "Together these used 7.1 vCPU-hours."]}}